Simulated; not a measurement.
{"formula": "Tm3FeSi3", "space_group": "C2/m", "property": "vacancy", "of": {"defect": "Tm vacancy", "site": ["Tm", "4i", 0.2474, 0, 0.2277], "charge": 0}, "method": {"name": "r²SCAN supercell, relaxed in a fixed cell", "program": "our DFT code", "known_error": "In 25 pure metals the vacancy's energy was 0.3 eV from the measured one on average and up to 1.1 eV off; no alloy or metallic compound was checked, and of magnetic compounds only two oxides, whose O vacancies were 0.3 and 0.9 eV too high."}, "notes": ["It is in an antiferromagnetic supercell of 84 atoms that repeats every 11.1 Å.", "The 4f electrons of Tm are held in the core, so their moments are left out, and their number can't change beside a vacancy.", "In the compound the chemical potential of Tm is at most its element's, and wherever it is lower, the vacancy costs less by as much.", "An element's sites are numbered in the order in which the structure lists them.", "The remaining notes are on the crystal's structure and ground state.", "Tm is calculated as trivalent, with its 4f electrons held in the core, so their moment and levels are left out. Its PAW file is pslibrary's, regenerated with an added f projector that was set by agreement with VASP.", "r²SCAN puts the magnetic metals Cr, Fe and Co too low in energy beside many of their compounds, so one that has been made can seem unstable, most of all where that element is among its competing phases.", "r²SCAN can give a metal moments that are too large, or that the real one lacks, and can choose the wrong order."], "caution": "The crystal's structure or ground state is in some doubt; see the notes after the results.", "structure": {"cell": {"a": 10.324, "b": 4.131, "c": 13.37, "beta": 110.77}, "sites": [["Tm", "4i", 0.0256, 0, 0.3786], ["Tm", "4i", 0.1015, 0, 0.9208], ["Tm", "4i", 0.2474, 0, 0.2277], ["Fe", "4i", 0.2547, 0, 0.5901], ["Si", "4i", 0.362, 0, 0.4566], ["Si", "4i", 0.3856, 0, 0.9247], ["Si", "4i", 0.451, 0, 0.7625]], "relaxed_in": "r²SCAN", "starting_structure": "a calculated one from the Materials Project"}, "values": {"formation_energy_with_its_atom_put_in_its_element_eV": 3.47, "the_same_with_no_atom_moved_eV": 3.64, "element_as": "hcp Tm (space group P6_3/mmc; taken without spin, though weak 5d moments would lower that metal by about 25 meV per atom in r²SCAN with 4f frozen)", "change_of_net_moment_without_4f_moments_muB": 0.4}, "ground_state": {"method": "r²SCAN", "program": "our DFT code", "energy_above_hull_meV_per_atom": 2, "magnetic_order_without_4f_moments": "antiferromagnetic"}, "notes_on_the_results": {"notes": ["Of the sites that DFT relaxed, the cheapest is Tm3.", "Relaxing moves the nearest atoms: 6 Si by between 0.05 Å inwards and 0.10 Å outwards; 2 Fe by 0.03 Å outwards.", "A learned potential (PET-OMat) gave DFT its first guesses, and found no other low minimum by pushing the atoms around this vacancy. Also relaxed: Tm2, 0.01 eV higher (its largest move is Si's 0.14 Å); Tm1, 0.38 eV higher (its largest move is Fe's 0.08 Å). Part of that comparison is only on the relaxation's coarser k-points.", "The remaining notes are on the crystal's structure and ground state.", "In its magnetic order, a distortion shifts atoms by up to 0.02 Å, which is averaged out in the structure that is given."]}, "run_times": {"this_property": ["The learned potential PET-OMat, relaxations of a supercell with a vacancy (83 atoms, 3 defect positions): 48 s on 16 vCPUs (AMD EPYC).", "Our DFT code, r²SCAN relaxation in a fixed cell, 4 runs (12 k-points, spin-polarised): from 3.7 min (84 atoms, 4 steps) to 8.9 min (83 atoms, 6 steps) on 16 vCPUs (AMD EPYC), summing to 26 min.", "Our DFT code, r²SCAN single point, 5 runs (spin-polarised): from 58 s (28 atoms, 36 k-points) to 7.4 min (28 atoms, 336 k-points) on 16 vCPUs (AMD EPYC), summing to 28 min.", "Our DFT code, r²SCAN single point, 2 runs (83 atoms, 112 k-points, spin-polarised): 25 to 35 min each on 32 vCPUs (AMD EPYC).", "Together these used 46 vCPU-hours.", "Its runs, timed or not, include those on the perfect crystal, but not any shared ones behind its element's energy."]}}